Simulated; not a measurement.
{"formula": "Ni2V2O7", "space_group": "C2/m", "property": "surface energy and band edges", "of": {"face": "(0 2 1)", "termination": "O, with O at 1.30 Å beneath it as cut"}, "method": {"name": "r²SCAN+U (U = 2.4 eV on Ni and 1 eV on V) on a slab", "program": "dft"}, "notes": ["The cut isn't flat, but goes round some atoms.", "The cut breaks 14.8 Ni–O (2.05 to 2.13 Å) bonds per nm², for the two new faces together.", "With a U, the d or f electrons at a face may have several states, and no other was sought.", "The slab is bare and stoichiometric. A learned potential (PET-OMat) chose its cut and starting positions, from which r²SCAN+U relaxed it.", "The remaining notes are on the crystal's structure and ground state.", "In our tests on oxides of divalent Mn or Ni, the gap in r²SCAN with a U was mostly too narrow, by up to 1.8 eV.", "r²SCAN+U can choose the wrong magnetic order, or give one to a crystal that really has none."], "caution": "Some of these results are doubtful; see the notes after them.", "values": {"surface_energy_J_per_m2": null, "ionisation_energy_eV": null, "electron_affinity_eV": null}, "structure": {"cell": {"a": 6.245, "b": 8.577, "c": 4.94, "beta": 101.1}, "sites": [["Ni", "4g", 0, 0.317, 0], ["V", "4i", 0.249, 0, 0.3936], ["O", "2c", 0, 0, 0.5], ["O", "4i", 0.4181, 0, 0.7247], ["O", "8j", 0.2311, 0.1675, 0.2061]], "relaxed_in": "r²SCAN+U (U = 2.4 eV on Ni and 1 eV on V)", "starting_structure": "a calculated one from the Open Quantum Materials Database", "slab": {"atoms": 88, "thickness_A": 12.8, "surface_cell": {"a": 6.25, "b": 13.08, "gamma": 81.6}}}, "ground_state": {"method": "r²SCAN+U", "program": "dft", "energy_above_hull_meV_per_atom": 51, "magnetic_order": "antiferromagnetic"}, "notes_on_the_results": {"notes": ["More than 3.5 Å below the face, neighbouring atoms move 0.9 Å against each other as the slab relaxes, so it may no longer be a piece of this crystal. So its figures are unreliable, and none is given as a value.", "The remaining notes are on the crystal's structure and ground state.", "The crystal lies 51 meV per atom above another structure of this formula, a measured one (COD 9007601) in space group P2_1/c."], "on_the_method": {"known_error": "None applies, since it gives no value."}}, "run_times": {"this_property": ["The learned potential PET-OMat, first guess at the structure, which DFT may not use (22 atoms): 16 s on 4 vCPUs (AMD EPYC).", "The learned potential PET-OMat, screening and relaxations of candidate slabs, 4 runs: from 1.9 min (at most 96 atoms, 1 face) to 9.5 min (at most 96 atoms, 10 faces) on 16 vCPUs (AMD EPYC), summing to 20 min.", "r²SCAN+U relaxation in a fixed cell, 5 runs (spin-polarised, cell with vacuum): from 53 s (66 atoms, 6 k-points, 6 steps) to 3.0 min (88 atoms, 6 k-points, 8 steps) on 16 vCPUs, summing to 9.8 min.", "r²SCAN+U single point, 10 runs (spin-polarised): from 9 s (22 atoms, 64 k-points) to 3.0 min (110 atoms, 12 k-points, cell with vacuum) on 16 vCPUs (AMD EPYC), summing to 11 min.", "r²SCAN+U single point with band energies, 2 runs (110 atoms, 12 k-points, spin-polarised, cell with vacuum): 3.2 min (bands at 17 k-points) and 4.7 min (bands at 22 k-points) on 16 vCPUs (AMD EPYC).", "r²SCAN+U single point with band energies (22 atoms, 30 k-points, bands at 1 k-point, spin-polarised): 18 s on 4 vCPUs (AMD EPYC).", "HSE06 single point with band energies (22 atoms, 30 k-points, bands at 7 k-points, spin-polarised): 50 s on 16 vCPUs (AMD EPYC).", "HSE06 single point, 2 runs (66 atoms, spin-polarised, cell with vacuum): 3.4 min (4 k-points) and 7.0 min (6 k-points) on 16 vCPUs (AMD EPYC).", "Together these used 16 vCPU-hours.", "These runs were for 3 cuts of its faces together."]}}